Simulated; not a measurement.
{"formula": "C32H28Ag2F2N2O4", "space_group": "P-1", "property": "spin–orbit splittings at the band edges", "method": {"name": "r²SCAN with spin–orbit coupling", "program": "dft", "known_error": "In our tests on 11 semiconductors with no atom heavier than tellurium, r²SCAN's split-off energies were typically 5% under the measured ones (in Carrier and Wei, arXiv:cond-mat/0403409), while its gaps are usually too narrow, and its spin splittings have had only one test against measurement (Sakano et al., arXiv:1205.3005)."}, "notes": ["The bands, and so the gap, were made self-consistent with spin–orbit coupling, with no atom moved.", "The crystal has an inversion, which with time reversal keeps every level twofold, so no band's spins are split.", "Coordinates of k are in the reciprocal axes of the conventional cell.", "The remaining notes are on the crystal's structure and ground state.", "r²SCAN+rVV10 puts Cu's and Ag's filled d levels too high, so such a compound's gap is typically 0.6 to 1.1 eV too narrow, and can close."], "values": {"r²SCAN_gap_without_the_coupling_eV": 2.43, "r²SCAN_gap_with_the_coupling_eV": 2.41, "valence_top_at": "near k = (0.5, 0.5, 0.08)", "conduction_bottom_at": "zone-boundary point k = (0, 0, 0.5)", "valence_spin_splitting_meV": 0, "valence_spin_splitting_coefficient_α_eV_Å": 0, "conduction_spin_splitting_meV": 0, "conduction_spin_splitting_coefficient_α_eV_Å": 0}, "structure": {"cell": {"a": 5.4, "b": 9.395, "c": 13.33, "alpha": 84.56, "beta": 85.42, "gamma": 81.65}, "sites": [["Ag", "2i", 0.2573, 0.0812, 0.491], ["C", "2i", 0.0823, 0.5563, 0.4785], ["C", "2i", 0.1113, 0.6955, 0.136], ["C", "2i", 0.0855, 0.3102, 0.2936], ["C", "2i", 0.1334, 0.7721, 0.2182], ["C", "2i", 0.1677, 0.6372, 0.5604], ["C", "2i", 0.285, 0.8976, 0.7799], ["C", "2i", 0.3066, 0.9067, 0.8824], ["C", "2i", 0.3068, 0.5927, 0.1045], ["C", "2i", 0.2976, 0.238, 0.2343], ["C", "2i", 0.2882, 0.2315, 0.1307], ["C", "2i", 0.3562, 0.7508, 0.2672], ["C", "2i", 0.3888, 0.8377, 0.3528], ["C", "2i", 0.4813, 0.8266, 0.7227], ["C", "2i", 0.5213, 0.8409, 0.9283], ["C", "2i", 0.4484, 0.3525, 0.7647], ["C", "2i", 0.5261, 0.5671, 0.1554], ["O", "2i", 0.1988, 0.9191, 0.3865], ["O", "2i", 0.394, 0.1775, 0.6158], ["N", "2i", 0.0464, 0.2809, 0.3884], ["H", "2i", 0.023, 0.1538, 0.7536], ["H", "2i", -0.0442, 0.3911, 0.2523], ["H", "2i", 0.0192, 0.3656, 0.5755], ["H", "2i", 0.0601, 0.2854, 0.903], ["H", "2i", 0.1158, 0.9446, 0.7439], ["H", "2i", 0.1534, 0.9627, 0.9276], ["H", "2i", 0.2499, 0.5047, 0.4373], ["H", "2i", 0.2755, 0.5615, 0.6141], ["H", "2i", 0.2898, 0.714, 0.5254], ["H", "2i", 0.2868, 0.5325, 0.0409], ["H", "2i", 0.2765, 0.3674, 0.7262], ["H", "2i", 0.3223, 0.5147, 0.8678], ["H", "2i", 0.4644, 0.8187, 0.6429], ["H", "2i", 0.5399, 0.8433, 0.0085], ["F", "2i", 0.0819, 0.2984, 0.0856]], "relaxed_in": "r²SCAN+rVV10", "starting_structure": "a measured one from the Crystallography Open Database"}, "ground_state": {"method": "r²SCAN+rVV10", "program": "dft", "energy_above_hull_meV_per_atom": 235, "magnetic_order": "none"}, "notes_on_the_results": {"notes": ["Without the coupling, neither edge is a threefold level that lies clear of the other bands, so no split-off energy is given.", "The remaining notes are on the crystal's structure and ground state.", "Its volume ends 9% smaller and its cell's b ends 9% shorter than in the measured structure from which it began. The calculation leaves out thermal and zero-point expansion."]}, "run_times": {"this_property": ["r²SCAN single point, 2 runs (70 atoms): 9 s (18 k-points) and 16 s (60 k-points) on 16 vCPUs (AMD EPYC).", "r²SCAN single point with band energies, 2 runs (70 atoms, 18 k-points): 26 s (bands at 52 k-points) and 32 s (bands at 81 k-points) on 16 vCPUs (AMD EPYC).", "r²SCAN+SOC single point with band energies (70 atoms, 18 k-points, with a search for the band edges over many further k-points): 44 s on 16 vCPUs (AMD EPYC).", "Together these used 34 vCPU-minutes."]}}